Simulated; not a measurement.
{"formula": "MgAu3Zn4", "space_group": "Immm", "property": "electric field gradients and quadrupole couplings", "method": {"name": "r²SCAN", "program": "dft", "known_error": "These runs use's own PAW data, which differ from the ground state's."}, "notes": ["The gradients are for atoms at rest. Vzz is the tensor's principal value of largest size. A coupling is the size of eQVzz/h, for the isotope's tabulated quadrupole moment Q (Stone, IAEA, INDC(NDS)-0833, 2021). A site's number counts its element's sites in the structure's order.", "Spin–orbit coupling is left out, which can move the gradients at and beside Au. In our tests it moved some heavy elements' by next to nothing, and Bi's in Bi₂Se₃ by over half."], "caution": "Some of these results are doubtful; see the notes after them.", "values": {"sites": {"Mg": {"Vzz_1e21_V_per_m2": 0.67, "asymmetry": 0.38, "isotope": "25Mg", "quadrupole_coupling_size_MHz": 3.23, "highest_NQR_line_MHz": 0.943}, "Au1": {"Vzz_1e21_V_per_m2": -4.31, "asymmetry": 0.16, "Vzz_axis": "along c", "isotope": "197Au", "quadrupole_coupling_size_MHz": 57.0, "highest_NQR_line_MHz": 28.6}, "Au2": {"Vzz_1e21_V_per_m2": 6.5, "asymmetry": 0.7, "Vzz_axis": "along a", "isotope": "197Au", "quadrupole_coupling_size_MHz": 85.9, "highest_NQR_line_MHz": 46.4}, "Zn1": {"Vzz_1e21_V_per_m2": -1.48, "asymmetry": 0.57, "isotope": "67Zn", "quadrupole_coupling_size_MHz": 4.36, "highest_NQR_line_MHz": 1.24}, "Zn2": {"Vzz_1e21_V_per_m2": -0.83, "asymmetry": 0.9, "isotope": "67Zn", "quadrupole_coupling_size_MHz": 2.45, "highest_NQR_line_MHz": 0.658}}}, "structure": {"cell": {"a": 3.62, "b": 4.148, "c": 16.762}, "sites": [["Mg", "2a", 0, 0, 0], ["Au", "2c", 0.5, 0.5, 0], ["Au", "4j", 0.5, 0, 0.1368], ["Zn", "4i", 0, 0, 0.2536], ["Zn", "4j", 0.5, 0, 0.3771]], "relaxed_in": "r²SCAN", "starting_structure": "a calculated one from the Alexandria database"}, "ground_state": {"method": "r²SCAN", "program": "dft", "energy_above_hull_meV_per_atom": 33, "magnetic_order": "none"}, "notes_on_the_results": {"notes": ["By Löwdin's projections in the DFT code, Au1's d orbitals hold 9.80 electrons, and dxy + dx²−y² − (dxz + dyz)/2 − dz² is +0.02, with z along the axis of Vzz; Au2's d orbitals hold 9.78 electrons, and dxy + dx²−y² − (dxz + dyz)/2 − dz² is −0.01, with z along the axis of Vzz. These counts move charge from anions to cations, so they compare only between sites with like neighbours, and to about 0.03 electron. A positive imbalance makes Vzz more positive, but uneven p orbitals, which aren't counted, often outweigh it.", "The gradient at Au1 and Au2 is less sure than the known error says. Those of linear gold(I) were 11 to 38% too small, and those of square-planar gold(III) up to 1.9 mm/s off, most of all where the measured one is near zero.", "At Mg, Zn1 and Zn2, a coarser mesh of k-points may change the gradient by up to a quarter, or by 0.04 × 10²¹ V/m² where it is small.", "Where the asymmetry is near 1, Vzz's sign and axis say little.", "The remaining notes are on the crystal's structure and ground state.", "The crystal's relaxation began in space group C2/m with 8 atoms in the primitive cell, and ended within 0.03 Å of the higher symmetry of space group Immm."]}, "run_times": {"this_property": ["r²SCAN single point with electric field gradients (8 atoms, 3,125 k-points): 50 s on 16 vCPUs (Intel Xeon).", "r²SCAN single point with electric field gradients on a coarser k-mesh as a check (8 atoms, 1,600 k-points): 46 s on 4 vCPUs (Intel Xeon).", "r²SCAN single point (8 atoms, 675 k-points): 15 s on 16 vCPUs (AMD EPYC).", "Together these used 20 vCPU-minutes."]}}